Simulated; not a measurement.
{"formula": "SrGa2Si2O8", "space_group": "P2_1/c", "property": "point defect", "of": {"defect": "interstitial H"}, "method": {"name": "HSE06 supercell at one k-point, with the atoms held where r²SCAN left them after a search in PBEsol, and corrected for its size", "program": "VASP 6.6.1, with our DFT code for the band gap and the permittivities, and pydefect 0.10.1 for the correction", "known_error": "Hydrogen's levels were 0.09 eV from measured ones on average in eight semiconductors, though in wide gaps it came out deep where a shallow state is also seen."}, "notes": ["Charges from +1 to −1 were calculated, in a supercell of 104 atoms whose images lie 12.2 Å apart. There, at one mean-value k-point, away from Γ, VASP relaxed eleven defect structures with PBEsol, and then, with r²SCAN, the best at each charge that the defect held. A relaxation stops, often at its first step in the second functional, once it is predicted to gain under 4 meV more in the first or 8 meV in the second, and that gain is counted. One that runs out of steps may have up to 50 meV left. The size correction (after Kumagai and Oba) uses a static permittivity of 6.5 to 7.1 by axis.", "Only its likeliest places were calculated, so a lower one may have been missed. Only the nearest neighbours are listed, so longer bonds may be left out.", "The remaining notes are on the crystal's structure and ground state.", "The gap in r²SCAN is typically 20 to 30% too narrow, by our tests."], "caution": "Some of these results are doubtful; see the notes after them.", "structure": {"cell": {"a": 8.406, "b": 9.512, "c": 9.01, "beta": 90.72}, "sites": [["Sr", "4e", 0.2484, 0.0865, 0.1113], ["Ga", "4e", 0.0731, 0.6902, 0.0534], ["Ga", "4e", 0.4305, 0.0747, 0.7282], ["Si", "4e", 0.0595, 0.0817, 0.7435], ["Si", "4e", 0.4463, 0.7008, 0.062], ["O", "4e", 0.0115, 0.0689, 0.3098], ["O", "4e", 0.0593, 0.6285, 0.6232], ["O", "4e", 0.0635, 0.1932, 0.6074], ["O", "4e", 0.2365, 0.0741, 0.8197], ["O", "4e", 0.2747, 0.6441, 0.0067], ["O", "4e", 0.4261, 0.1965, 0.5727], ["O", "4e", 0.4382, 0.6363, 0.6193], ["O", "4e", 0.4842, 0.0985, 0.3058]], "relaxed_in": "r²SCAN", "starting_structure": "a calculated one from the Materials Project"}, "values": {"host_band_gap_eV": 5.97, "stable_charges": [1, -1], "transition_levels": [{"charges": "+1/-1", "above_valence_band_eV": 4.53, "below_conduction_band_eV": 1.44}]}, "ground_state": {"method": "r²SCAN", "program": "our DFT code", "energy_above_hull_meV_per_atom": 0, "magnetic_order": "none"}, "notes_on_the_results": {"notes": ["VASP then ran HSE06 on four of the defect's structures and on the perfect cell, with the atoms held. Those are the states that were stable in r²SCAN or might become so, and the hybrid hasn't tested any other charge. The valence-band top is the perfect cell's highest level, moved by r²SCAN's step from its k-point to the true top, and the gap of 6.0 eV is HSE06's by our DFT code.", "As the Fermi level rises through the gap, the defect's charge goes from +1 to −1. (+1/−1) lies 4.53 eV above the valence-band top and 1.44 eV below the conduction-band bottom. It takes more than one electron at once (negative U), and there the charge 0 lies 0.88 eV higher.", "Counting from the valence-band top, the study from r²SCAN's energies, in the same gap, has (+1/−1) at 4.38 eV.", "At a charge of +1, it has 1 O at 0.97 Å. At a charge of −1, it has 1 Ga at 1.63 Å.", "HSE06 often makes so wide a gap too narrow, by a few tenths of an eV or, in the widest, by over 2 eV, so levels may lie further from one edge or both than is given, and one just inside the true gap may be missed.", "The remaining notes are on the crystal's structure and ground state.", "Learned potentials relaxed some other structures of this formula and put them higher, and DFT didn't calculate them, so one may still be lower."]}, "run_times": {"this_property": ["Our DFT code, r²SCAN single point (52 atoms, 16 k-points): 17 s on 16 vCPUs (Intel Xeon).", "Our DFT code, HSE06 single point (52 atoms, 8 k-points): 2.5 min on 32 vCPUs (Intel Xeon).", "Our DFT code, r²SCAN single point with band energies (52 atoms, 36 k-points, bands at 4 k-points): 33 s on 16 vCPUs (Intel Xeon).", "Our DFT code, r²SCAN DFPT Γ-point phonons, permittivity and Born charges with their ground state (52 atoms, 16 k-points, further k-points of its own for the field's response): 5.0 min on 16 vCPUs (Intel Xeon).", "pydefect, finite-size charge corrections, 18 runs: 2 to 3 s each on 4 vCPUs (AMD EPYC), summing to 45 s.", "Its runs, timed or not, include those on the perfect crystal, and the semilocal search for the defect's structures."]}}